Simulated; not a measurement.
{"formula": "V3WO4(PO4)4", "space_group": "P2", "property": "relaxed structure and formation energy", "method": {"name": "r²SCAN+U+rVV10 (U = 1 eV on V and 3 eV on W)", "program": "dft", "known_error": "On oxides and halides with a U in our tests, it missed measured formation enthalpies by 0.03 eV per atom and volumes by 2% on average. Its competing phases and elements may have used any of our builds. Put on one zero, their energies agreed within 0.13 meV per atom in nine of ten, but about one magnetic run in fifty ended in another state."}, "notes": ["A learned potential took the relaxation's first steps, and DFT finished it. No distortion of lower symmetry was looked for, except any that an order of spins or orbitals brings, so the crystal may be unstable against one.", "The values with spin–orbit coupling rest on a further run, with no atom moved and the spins started along c. All the others leave it out.", "The hull is built from a list of measured and predicted phases of these elements, in the same method. Most of those were relaxed by a learned potential and then loosely by DFT, which in a few left the potential's cell as it was.", "The energies of the metals with a U, and of O₂, F₂ and Cl₂, each have a shift that is fitted to measured formation enthalpies.", "The states at the Fermi level are averaged over about 0.1 eV.", "A label such as V1 counts that element's sites, in the structure's order.", "The formation energy is relative to V's fitted energy, W's fitted energy, black P (measured enthalpies usually start from red P or else from white P, which lies higher) and O₂'s fitted energy.", "The formation energy isn't corrected for spin–orbit coupling.", "r²SCAN+U+rVV10 can choose the wrong magnetic order, or give one to a crystal that really has none.", "A U can give moments to a compound with one d electron that really has none, as it does the metal SrVO₃, and VO₂, whose ions really pair."], "caution": "Some of these results are doubtful; see the notes after them.", "structure": {"cell": {"a": 6.087, "b": 4.145, "c": 12.179, "beta": 90}, "sites": [["V", "1a", 0, 0, 0], ["V", "2e", 0.5004, 0.4032, 0.2467], ["W", "1b", 0, 0.9993, 0.5], ["P", "1c", 0.5, 0.705, 0], ["P", "1d", 0.5, 0.6893, 0.5], ["P", "2e", 0.0027, 0.6967, 0.2461], ["O", "1a", 0, 0.3806, 0], ["O", "1b", 0, 0.4149, 0.5], ["O", "2e", 0.0483, 0.9182, 0.6508], ["O", "2e", 0.0523, 0.9205, 0.1504], ["O", "2e", 0.1966, 0.4909, 0.776], ["O", "2e", 0.1991, 0.4949, 0.2792], ["O", "2e", 0.2988, 0.9171, 0.975], ["O", "2e", 0.3038, 0.9204, 0.4748], ["O", "2e", 0.4434, 0.4917, 0.599], ["O", "2e", 0.4461, 0.4933, 0.0988], ["O", "2e", 0.5003, 0.0206, 0.2495]], "relaxed_in": "r²SCAN+U+rVV10 (U = 1 eV on V and 3 eV on W)", "before_relaxation": {"source": "a calculated one from the Materials Project", "space_group": "P2", "cell": {"a": 6.204, "b": 4.348, "c": 12.413, "beta": 90.03}, "sites": [["V", "1a", 0, 0, 0], ["V", "2e", 0.4989, 0.4251, 0.2467], ["W", "1b", 0, 0.9963, 0.5], ["P", "1c", 0.5, 0.7157, 0], ["P", "1d", 0.5, 0.6998, 0.5], ["P", "2e", 0.0012, 0.7069, 0.2458], ["O", "1a", 0, 0.3716, 0], ["O", "1b", 0, 0.4015, 0.5], ["O", "2e", 0.0448, 0.9187, 0.6513], ["O", "2e", 0.0461, 0.9228, 0.1505], ["O", "2e", 0.1974, 0.5103, 0.7732], ["O", "2e", 0.1969, 0.5127, 0.2755], ["O", "2e", 0.2992, 0.919, 0.9778], ["O", "2e", 0.3047, 0.9221, 0.4768], ["O", "2e", 0.4503, 0.5107, 0.5989], ["O", "2e", 0.4526, 0.512, 0.0983], ["O", "2e", 0.4998, 0.0515, 0.2501]]}}, "values": {"formation_energy_eV_per_atom": -2.366, "energy_above_hull_meV_per_atom": 8, "band_gap_eV": 0.0, "states_at_fermi_level_per_eV_per_atom": 0.37, "unenhanced_sommerfeld_coefficient_mJ_per_K2_per_mol_of_atoms": 0.88, "density_g_per_cm3": 4.22, "volume_Å3_per_atom": 10.97, "magnetic_order": "ferromagnetic", "kind_of_order_is_decided_in_this_method": false, "net_moment_μB_per_formula_unit": 1.0, "band_gap_with_spin_orbit_eV": 0.0, "states_at_fermi_level_with_spin_orbit_per_eV_per_atom": 0.37, "dimensions_of_bonding": 3, "is_polar": true, "nearest_neighbours_Å": {"P–O": 1.5, "V–O": 1.58, "W–O": 1.72}, "neighbours": {"V1 and V2": "5 O (1 at 1.58 to 1.59 and 4 at 1.87 to 1.94 Å) [VO₅ square pyramid; more O from 2.56 Å]", "W": "6 O (5 at 1.72 to 1.90 and 1 at 2.42 Å) [WO₆ octahedron, uneven bonds, angles 80 to 100°]", "P1, P2 and P3": "4 O at 1.50 to 1.59 Å", "O1 and O11": "1 V at 1.58 to 1.59 Å", "O2": "2 W at 1.72 and 2.42 Å (180° apart)", "O3 and O8": "1 P at 1.56 to 1.59 Å and 1 W at 1.89 to 1.90 Å (P–O–W 145 to 147°)", "O4, O5, O6, O7, O9 and O10": "1 P at 1.50 to 1.54 Å and 1 V at 1.87 to 1.94 Å (P–O–V 144 to 150°)"}, "lowest_mixture_of_other_formulas": [{"formula": "VO(PO4)", "space_group": "P4/n", "share_of_atoms": 0.625, "formation_energy_eV_per_atom": -2.38, "structure_is_from": "the Materials Project"}, {"formula": "W2O3(PO4)2", "space_group": "Pnma", "share_of_atoms": 0.268, "formation_energy_eV_per_atom": -2.283, "structure_is_from": "the Materials Project"}, {"formula": "VPO4", "space_group": "Cmcm", "share_of_atoms": 0.107, "formation_energy_eV_per_atom": -2.564, "structure_is_from": "the Materials Project"}], "energy_above_that_mixture_meV_per_atom": 8}, "notes_on_the_results": {"notes": ["Through its 5 O, each V shares corners with 4 P. Through its 6 O, W shares corners with 2 W (W–O–W 180°) and 4 P. Through its 4 O, P1 shares corners with 4 V. Through its 4 O, P2 shares corners with 2 V and 2 W. Through its 4 O, P3 shares corners with 3 V and 1 W.", "The strongest bonds, judged by their lengths, form a three-dimensional network, which would be layers without the W–O bonds of 2.42 Å or more.", "No other structure of this formula was found to lie lower.", "The magnetic order is undecided, since the lowest states are too close to rank with confidence.", "Occupations of the d shells' natural orbitals, out of 1 for each spin, with U = 1 eV on V and 3 eV on W: V1, majority 0.37, 0.34, 0.33, 0.31, 0.24 and minority 0.37, 0.33, 0.32, 0.30, 0.20; V2, majority 0.60, 0.37, 0.32 × 2, 0.26 and minority 0.34, 0.28 × 2, 0.25, 0.13; W, 0.37 × 2, 0.36 × 2, 0.30 in both spins.", "The electrons with a U may settle in several states, and this is the lowest that a search found in this cell.", "Its Fermi level lies less than 0.1 eV above a gap of about 1.8 eV, with 1 electron between them for every 28 atoms, and less than 0.1 eV below a gap of about 0.4 eV, with 1 hole between them for every 28 atoms. A functional without exact exchange, or a high symmetry, can spread out a carrier that the real crystal traps.", "The crystal comes out as a metal with its U, which suits insulators: a U favours moments, and an order of charges or orbitals that would open a gap can be missed."]}, "run_times": {"relaxation_and_ground_state": ["The learned potential PET-OMat, first guess at the structure, which DFT may not use (28 atoms): 10 s on 4 vCPUs (Intel Xeon).", "r²SCAN+U+rVV10 single point, 19 runs: from 14 s (28 atoms, 72 k-points, light settings) to 2.6 min (56 atoms, 144 k-points, spin-polarised) on 16 vCPUs (AMD EPYC), summing to 14 min.", "r²SCAN+U+rVV10 single point, 2 runs (28 atoms, 18 k-points, spin-polarised, light settings): 19 to 22 s each on 4 vCPUs (AMD EPYC).", "r²SCAN+U+rVV10 search for the lowest filling of the orbitals, 2 runs (28 atoms, 8 k-points, spin-polarised, light settings): 31 s to 4.9 min each on 4 vCPUs (AMD EPYC).", "r²SCAN+U+rVV10 relaxation, 2 runs (28 atoms, 120 k-points): 46 s (8 steps) and 1.8 min (spin-polarised, 9 steps) on 16 vCPUs (AMD EPYC).", "r²SCAN+U+rVV10 single point (56 atoms, 32 k-points, spin-polarised, light settings): 2.4 min on 16 vCPUs (AMD EPYC).", "r²SCAN+U+rVV10 single point with band energies, 2 runs (28 atoms, 288 k-points, spin-polarised): 78 s (bands at 36 k-points) and 96 s (bands at 211 k-points) on 16 vCPUs (AMD EPYC).", "r²SCAN+U+rVV10 single point with density of states (28 atoms, 72 k-points, 576-point k-mesh for the density of states, spin-polarised): 62 s on 16 vCPUs (AMD EPYC).", "r²SCAN+U+rVV10+SOC single point with density of states (28 atoms, 72 k-points, 576-point k-mesh for the density of states): 3.0 min on 16 vCPUs (AMD EPYC).", "Together these used 7.4 vCPU-hours."]}}